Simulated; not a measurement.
{"formula": "PrRu3B2", "space_group": "P6/mmm", "property": "electron–phonon coupling and superconductivity", "method": {"name": "Harmonic phonons and their coupling to the electrons by linear response in r²SCAN, without spin–orbit coupling, and then the isotropic Eliashberg equations, with an assumed μ* of 0.13, the conventional value (arXiv:cond-mat/9604124), which we take at the phonons' root mean square energy", "program": "our DFT code", "known_error": "In our tests on 39 superconductors it gave 0.3 to 5.5 times the measured transition temperature, and typically 1.3 times, on 20 its λ was typically 1.5 times the value inferred from experiment, and a few metals that hardly superconduct, or don't, got transitions of up to 12 K, but no crystal in those tests has 4f moments."}, "notes": ["The mesh of phonons stands for a supercell 11 Å wide. The electrons' smearing of 0.4 eV, with which the phonons were calculated, can hide a weak charge-density wave. For the sums over the Fermi surface, the phonons and their coupling were interpolated onto a much denser mesh.", "The 4f moments of Pr, which would break the pairs and could remove any transition, are left out.", "Our own script gets the gap at 0 K, which is Δ and not 2Δ, from the isotropic transition by Mitrović's fit, the coherence length from that gap, and the penetration depth from λ and the plasma energy, as means over directions for a crystal without defects.", "The remaining notes are on the crystal's structure and ground state.", "Pr is calculated as trivalent, with its 4f electrons held in the core, so their moment and levels are left out. Its PAW file is pslibrary's, regenerated with an added f projector that was set by agreement with VASP."], "values": {"electron_phonon_coupling_lambda": 0.63, "lambda_by_the_element_that_moves": {"Pr": 0.21, "Ru": 0.35, "B": 0.07}, "three_lowest_branches_share_of_lambda_percent": 42, "most_strongly_coupled_share_of_the_zone_that_gives_half_of_lambda_percent": 41, "superconducting_temperature_without_4f_moments_K": 2.8, "superconducting_temperature_at_other_mu_star_without_4f_moments_K": {"0.10": 4.1, "0.16": 1.9}, "superconducting_temperature_anisotropic_without_4f_moments_K": 4.1, "superconducting_temperature_by_mcmillans_formula_without_4f_moments_K": 3.3, "superconducting_temperature_by_allen_and_dynes_formula_without_4f_moments_K": 3.4, "superconducting_gap_without_4f_moments_meV": 0.44, "gap_spread_without_4f_moments_percent": 98, "london_penetration_depth_without_4f_moments_nm": 55, "coherence_length_without_4f_moments_nm": 130, "sommerfeld_coefficient_with_phonon_enhancement_mJ_per_K2_per_mol_of_formula_units": 14, "states_of_both_spins_at_fermi_level_per_eV_per_atom": 0.59, "plasma_energy_eV": 4.5, "root_mean_square_fermi_speed_1e6_m_per_s": 0.42, "coupling_weighted_logarithmic_mean_phonon_energy_meV": 15, "coupling_weighted_root_mean_square_phonon_energy_meV": 25, "lambda_times_mean_square_phonon_energy_meV2": 390, "phonon_energy_below_which_half_of_lambda_lies_meV": 16, "highest_phonon_energy_meV": 83}, "structure": {"cell": {"a": 5.555, "c": 3.034}, "sites": [["Pr", "1a", 0, 0, 0], ["Ru", "3g", 0.5, 0, 0.5], ["B", "2c", "1/3", "2/3", 0]], "relaxed_in": "r²SCAN", "starting_structure": "a measured one from the Crystallography Open Database"}, "ground_state": {"method": "r²SCAN", "program": "our DFT code", "energy_above_hull_meV_per_atom": 52, "magnetic_order_without_4f_moments": "none"}, "notes_on_the_results": {"notes": ["The anisotropic transition temperature is from equations that let the gap vary over the Fermi surface, and follow the density of states away from the Fermi level. At a quarter of that temperature, the middle 90% of the states at the Fermi level have gaps of 0.25 to 0.76 meV, a spread of 98% of their mean.", "With an eighth of the points on the mesh for the Fermi surface, λ comes out within 1%, and the transition within 0.1 K. The full mesh's density of states is within 3% of the converged one. The phonons' own mesh wasn't refined."]}, "run_times": {"this_property": ["Our DFT code, r²SCAN single point, 2 runs (6 atoms): 5 s (1,296 k-points) and 6 s (128 k-points) on 4 vCPUs.", "Our DFT code, r²SCAN relaxation (6 atoms, 588 k-points, 4 steps): 8 s on 4 vCPUs (Intel Xeon 6975P-C).", "Our DFT code, r²SCAN DFPT electron–phonon coupling with its ground state, Boltzmann resistivity and Eliashberg equations (6 atoms, 432 k-points, 16-point q-mesh, 8,192-point fine k- and q-mesh): 9.6 min on 16 vCPUs (Intel Xeon).", "Together these used 2.6 vCPU-hours."]}}